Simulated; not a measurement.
{"formula": "LiPdAlF6", "space_group": "P-31c", "property": "refractive index and optical absorption", "method": {"name": "r²SCAN by independent particles, moved to HSE06's gap, without excitons, local fields, phonons or spin–orbit coupling", "program": "dft", "known_error": "We have no test on magnets, and in our tests on 54 other crystals with direct gaps over 1.2 eV, it missed the refractive index measured below the gap by 3% on average."}, "notes": ["In a magnet one shift for all transitions is crude, and those within an ion's own shell, which colour many such crystals, are missing.", "The onsets share the error of HSE06's gap. In our one test on a magnet of a 4d or 5d metal HSE06's gap was about 2 eV wider than the measured one, and in 44 magnetic insulators of 3d metals it missed by 0.7 eV on average.", "Coordinates of k are in the reciprocal axes of the conventional cell.", "The remaining notes are on the crystal's structure and ground state.", "r²SCAN can choose the wrong magnetic order, or give one to a crystal that really has none."], "caution": "The crystal's structure or ground state is in some doubt; see the notes after the results.", "structure": {"cell": {"a": 4.974, "c": 9.133}, "sites": [["Li", "2c", "1/3", "2/3", 0.25], ["Pd", "2b", 0, 0, 0], ["Al", "2d", "2/3", "1/3", 0.25], ["F", "12i", 0.0265, 0.372, 0.639]], "relaxed_in": "r²SCAN", "starting_structure": "a calculated one from the Materials Project"}, "values": {"refractive_index_at_long_wavelengths": 1.53, "electronic_permittivity": 2.33, "refractive_index_at_589_nm": 1.54, "refractive_index_at_589_nm_by_polarisation": {"across c": 1.54, "along c": 1.55}, "birefringence_at_long_wavelengths": 0.009, "birefringence_at_589_nm": 0.013, "abbe_number": 41, "onset_of_direct_absorption_at_1_per_μm_eV": 4.52, "onset_above_band_gap_eV": 0.01, "onset_of_direct_absorption_at_10_per_μm_eV": 4.52, "direct_absorption_at_589_nm_per_μm": 0, "efficiency_of_an_ideal_solar_cell_0.5_μm_thick_by_direct_absorption_percent": 0.0}, "ground_state": {"method": "r²SCAN", "program": "dft", "energy_above_hull_meV_per_atom": 0, "magnetic_order": "antiferromagnetic"}, "notes_on_the_results": {"notes": ["Every transition is moved up by 1.83 eV, which makes the least direct gap 4.52 eV, as in HSE06. That is also its band gap, to within 0.02 eV.", "The transition across r²SCAN's least direct gap, at a point near k = (0.38, −0.19, 0.3), is forbidden or nearly so: its Kane energy 2|p|²/m is under 0.01 eV. No transition at that point up to 3.0 eV higher has a mean Kane energy of 1 eV. But absorption is strong just above that gap, so the transition across the least direct gap doesn't describe the edge.", "Up to 12 eV, the mean ε₂, smoothed, has peaks of 0.14 at 5.3 eV, 2.3 at 7.3 eV and 1.5 at 8.1 eV.", "The remaining notes are on the crystal's structure and ground state.", "Without a U, the gap in r²SCAN of a compound with moments on an open d shell can be several times too narrow."]}, "run_times": {"this_property": ["HSE06 single point with band energies (18 atoms, 48 k-points, bands at 4 k-points, spin-polarised): 40 s on 16 vCPUs (AMD EPYC).", "r²SCAN single point with independent-particle optics, 2 runs (18 atoms, 256 k-points, spin-polarised): 21 s (1 k-point for the optics, 37 empty bands) and 3.9 min (57 empty bands) on 16 vCPUs (AMD EPYC).", "Together these used 79 vCPU-minutes."]}}